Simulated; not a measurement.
{"formula": "SnP2O7", "space_group": "P-1", "property": "relaxed structure and formation energy", "method": {"name": "r²SCAN", "program": "dft", "known_error": "On oxides and halides in our tests, it missed measured formation enthalpies by 0.07 eV per atom and volumes by 1% on average. Its competing phases and elements may have used any of our builds. Put on one zero, their energies agreed within 0.13 meV per atom in nine of ten, but about one magnetic run in fifty ended in another state."}, "notes": ["A learned potential took the relaxation's first steps, and DFT finished it. No distortion of lower symmetry was looked for, except any that an order of spins or orbitals brings, so the crystal may be unstable against one.", "The values with spin–orbit coupling rest on a further run, with no atom moved. All the others leave it out.", "The hull is built from a list of measured and predicted phases of these elements, in the same method. Most of those were relaxed by a learned potential and then loosely by DFT, which in a few left the potential's cell as it was.", "A label such as P1 counts that element's sites, in the structure's order.", "The formation energy is relative to grey Sn, black P (measured enthalpies usually start from red P or else from white P, which lies higher) and O₂ molecules.", "The relaxed crystal is itself among the listed phases, one from the Materials Project.", "The gap in r²SCAN is typically 20 to 30% too narrow, by our tests."], "caution": "Some of these results are doubtful; see the notes after them.", "values": {"formation_energy_eV_per_atom": -2.238, "energy_above_hull_meV_per_atom": 0, "cohesive_energy_eV_per_atom": 5.23, "band_gap_eV": 5.08, "gap_is_direct": false, "least_direct_gap_eV": 5.21, "density_g_per_cm3": 3.58, "volume_Å3_per_atom": 13.56, "magnetic_order": "none", "formation_energy_with_spin_orbit_eV_per_atom": -2.235, "band_gap_with_spin_orbit_eV": 5.08, "least_direct_gap_with_spin_orbit_eV": 5.21, "dimensions_of_bonding": 3, "is_polar": false, "nearest_neighbours_Å": {"P–O": 1.5, "Sn–O": 2.02}, "neighbours": {"Sn": "6 O (1 at 2.02, 4 at 2.03 and 1 at 2.04 Å) [SnO₆ octahedron, angles 87 to 94°]", "P1 and P2": "4 O at 1.50 to 1.59 Å", "O1, O2, O3, O5, O6 and O7": "1 P at 1.50 to 1.52 Å and 1 Sn at 2.02 to 2.04 Å (P–O–Sn 133 to 158°)", "O4": "2 P at 1.59 Å (139° apart)"}, "lowest_mixture_of_other_formulas": [{"formula": "Sn5O(PO4)6", "space_group": "R-3", "share_of_atoms": 0.514, "formation_energy_eV_per_atom": -2.118, "structure_is_from": "the Materials Project"}, {"formula": "SnP4O12", "space_group": "C2/c", "share_of_atoms": 0.486, "formation_energy_eV_per_atom": -2.168, "structure_is_from": "the Materials Project"}], "energy_above_that_mixture_meV_per_atom": -95}, "measured": ["Measured on SnP2O7 (Pa-3): volume 14.04 Å³/atom (diffraction)."], "structure": {"cell": {"a": 5.116, "b": 6.764, "c": 8.415, "alpha": 68.66, "beta": 88.81, "gamma": 88.8}, "sites": [["Sn", "2i", 0.2419, 0.2104, 0.2312], ["P", "2i", 0.2474, 0.1161, 0.6636], ["P", "2i", 0.2768, 0.4512, 0.8127], ["O", "2i", 0.0356, 0.9407, 0.2842], ["O", "2i", 0.0958, 0.6414, 0.7396], ["O", "2i", 0.1765, 0.2867, 0.9781], ["O", "2i", 0.2857, 0.344, 0.6733], ["O", "2i", 0.3099, 0.1494, 0.4804], ["O", "2i", 0.4372, 0.9623, 0.7866], ["O", "2i", 0.4439, 0.4843, 0.1746]], "relaxed_in": "r²SCAN", "before_relaxation": {"source": "a calculated one from the Materials Project", "space_group": "P-1", "cell": {"a": 5.128, "b": 6.755, "c": 8.367, "alpha": 68.99, "beta": 88.53, "gamma": 88.62}, "sites": [["Sn", "2i", 0.2415, 0.2096, 0.231], ["P", "2i", 0.2458, 0.1135, 0.6663], ["P", "2i", 0.2767, 0.4532, 0.8103], ["O", "2i", 0.0347, 0.942, 0.2768], ["O", "2i", 0.095, 0.6416, 0.7365], ["O", "2i", 0.1773, 0.2916, 0.9768], ["O", "2i", 0.2869, 0.342, 0.6728], ["O", "2i", 0.3018, 0.1408, 0.483], ["O", "2i", 0.4368, 0.9617, 0.788], ["O", "2i", 0.446, 0.4811, 0.1787]]}}, "notes_on_the_results": {"notes": ["Through its 6 O, Sn shares corners with 6 P. Through its 4 O, each P shares corners with 3 Sn and 1 P (P–O–P 139°).", "Another structure of this formula, one from the Materials Project in space group P2_1/c, lies 3 meV per atom above the crystal, which counts as a tie, and has nearly the same volume.", "No moments survive from a start with parallel spins.", "The band gap is indirect, from the zone-boundary point k = (0, 0.5, 0) to Γ. The least direct gap lies at Γ. Here k is in the reciprocal axes of the conventional cell."]}, "run_times": {"relaxation_and_ground_state": ["The learned potential PET-MAD, first guess at the structure, which DFT may not use (20 atoms): 14 s on 4 vCPUs (Intel Xeon).", "r²SCAN single point, 2 runs (20 atoms): 12 s (45 k-points, spin-polarised) and 13 s (144 k-points) on 16 vCPUs (AMD EPYC).", "r²SCAN single point (20 atoms, 24 k-points): 8 s on 4 vCPUs (AMD EPYC).", "r²SCAN relaxation (20 atoms, 45 k-points, 8 steps): 13 s on 16 vCPUs (AMD EPYC).", "r²SCAN single point with band energies, 2 runs (20 atoms, 45 k-points): 7 s (bands at 14 k-points) and 12 s (bands at 101 k-points) on 16 vCPUs (AMD EPYC).", "r²SCAN+SOC single point with band energies (20 atoms, 24 k-points, bands at 12 k-points): 13 s on 16 vCPUs (AMD EPYC).", "Together these used 20 vCPU-minutes."]}}